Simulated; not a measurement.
{"formula": "K4GeO4", "space_group": "P-1", "property": "orbital make-up of the electronic states", "method": {"name": "r²SCAN, with Löwdin's projections of the states", "program": "our DFT code", "known_error": "In our tests on 61 crystals, our DFT code and VASP agreed within 0.05 eV on a centre and 1 point on a share nine times in ten, but another choice of orbitals often changes a share by 10 to 60% of itself, and typically moves a centre by 0.1 eV, or by 0.3 for an early metal's d and 0.7 for a metal's p."}, "notes": ["Our DFT code projects the states on free atoms' orbitals, made orthogonal by Löwdin's method, and our own script averages over energy, so counts and shares are approximate.", "A shell's centre is the mean energy of the middle 80% of its filled states, over all its element's atoms, and its marks are the means around their 10% and 90% points. Its count includes its share of the bonds, so a formally empty shell has one too.", "What a shell has below the lowest energy that is counted, as in the 2s bands of N, O and F, is left out, so its count can be short.", "Energies are from the valence-band top, and states are counted down to −12 eV, or −17 for K 3p and Ge 4s. A shell may have gaps between its marks, so its centre is a mean and needn't be a level. Weight in a distant band can pull a mark far out, and the centre too.", "The shares of the highest filled and the lowest empty state are means over any states that are degenerate with them. Those within 0.3 eV can differ, since a flatter band nearby can outweigh that state.", "The remaining notes are on the crystal's structure and ground state.", "The gap in r²SCAN is typically 20 to 30% too narrow, by our tests."], "caution": "Some of these results are doubtful; see the notes after them.", "values": {"filled_shells": {"K 3p": {"electrons_per_atom": 6.0, "centre_eV": -12.32, "lower_mark_eV": -12.7, "upper_mark_eV": -12.0}, "Ge 4s": {"electrons_per_atom": 0.6, "centre_eV": -5.56, "lower_mark_eV": -5.6, "upper_mark_eV": -5.5}, "Ge 4p": {"electrons_per_atom": 1.0, "centre_eV": -2.69, "lower_mark_eV": -2.8, "upper_mark_eV": -2.4}, "O 2p": {"electrons_per_atom": 5.2, "centre_eV": -1.08, "lower_mark_eV": -3.3, "upper_mark_eV": -0.2}}, "shares_within_0.3_eV_of_the_valence_band_top_percent": {"O 2p": 97, "the rest": 3}, "shares_within_0.3_eV_of_the_conduction_band_bottom_percent": {"O 2p": 5, "Ge 4s": 1, "the rest": 94}, "shares_of_the_highest_filled_state_percent": {"O 2p": 97, "the rest": 3}, "shares_of_the_lowest_empty_state_percent": {"O 2p": 2, "Ge 4s": 1, "the rest": 96}}, "structure": {"cell": {"a": 6.319, "b": 6.419, "c": 9.308, "alpha": 72.42, "beta": 80.19, "gamma": 66.5}, "sites": [["K", "2i", 0.2175, 0.4641, 0.1254], ["K", "2i", 0.2466, 0.2701, 0.5367], ["K", "2i", 0.2504, 0.9177, 0.3474], ["K", "2i", 0.2803, 0.0023, 0.9428], ["Ge", "2i", 0.2626, 0.6579, 0.7487], ["O", "2i", 0.0435, 0.7926, 0.8767], ["O", "2i", 0.1105, 0.6693, 0.6015], ["O", "2i", 0.4337, 0.3634, 0.8398], ["O", "2i", 0.4415, 0.8268, 0.6849]], "relaxed_in": "r²SCAN", "starting_structure": "a measured one from the Crystallography Open Database"}, "ground_state": {"method": "r²SCAN", "program": "our DFT code", "energy_above_hull_meV_per_atom": 0, "magnetic_order": "none"}, "notes_on_the_results": {"notes": ["The highest energy at which K 3p holds most of the states is −11.92 eV, and the next band begins 6.25 eV above that.", "The rest of the states lies in shells that aren't named, such as most elements' outer s, or in no orbital, as between the atoms. At the conduction-band bottom it is so large that the named shells are a poor description. Most metals' empty p shells aren't projected on, so their neighbours' counts and shares take in part of that weight."]}, "run_times": {"this_property": ["Our DFT code, r²SCAN single point with density of states (18 atoms, 75 k-points, 700-point k-mesh for the density of states): 70 s on 16 vCPUs (AMD EPYC)."]}}